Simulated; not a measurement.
{"formula": "YCoNiGa2", "space_group": "I-4m2", "property": "magnetic ground state among collinear orders", "method": {"name": "r²SCAN", "program": "dft", "known_error": "On metals of V to Ni other than oxides and halides in our tests, it told rightly whether a magnet has a net moment or is an antiferromagnet in 82 of 96, made strong magnets' net moments 14% too large on average, and gave moments to 13 of 22 that have no magnetic order. Its competing phases and elements may have used any of our builds. Put on one zero, their energies agreed within 0.13 meV per atom in nine of ten, but about one magnetic run in fifty ended in another state."}, "notes": ["The moments are spins alone, and a site's is that within a sphere whose radius is about 0.4 of its atom's shortest bond.", "r²SCAN puts the magnetic metals Cr, Fe and Co too low in energy beside many of their compounds, so one that has been made can seem unstable, most of all where that element is among its competing phases.", "Plain r²SCAN's moments in the antiferromagnetic metals that we tested were about right where the measured ones are large, but 1 to 2 μB too high where those are about 2 μB or less. Plain r²SCAN also gives moments, small or large, to many metals that have no magnetic order."], "caution": "Some of these results are doubtful; see the notes after them.", "values": {"magnetic_order": "antiferromagnetic", "kind_of_order_is_decided_in_this_method": true, "net_moment_μB_per_formula_unit": 0.0, "site_moments_μB": {"Co": [1.28, -1.28]}, "list_of_orders": [{"order": "the ground state's order (spins opposed in all of the Co–Co pairs at 4.10 Å and half at 5.63 Å)", "energy_meV_per_magnetic_atom": -32}, {"order": "parallel spins", "energy_meV_per_magnetic_atom": 0}, {"order": "spins opposed in none of the Co–Co pairs at 4.10 Å and all at 5.63 Å", "energy_meV_per_magnetic_atom": 25}, {"order": "spins opposed in half of the Co–Co pairs at 4.10 Å and half at 5.63 Å", "energy_meV_per_magnetic_atom": 69}]}, "structure": {"cell": {"a": 4.081, "c": 9.736}, "sites": [["Y", "2a", 0, 0, 0], ["Co", "2c", 0, 0.5, 0.25], ["Ni", "2d", 0, 0.5, 0.75], ["Ga", "4e", 0, 0, 0.3689]], "relaxed_in": "r²SCAN", "starting_structure": "a calculated one from the Alexandria database"}, "ground_state": {"method": "r²SCAN", "program": "dft", "energy_above_hull_meV_per_atom": 80}, "notes_on_the_results": {"notes": ["By their coarse meshes of k-points, the list's energies can be several meV off.", "Spins are opposed in all of the Co–Co pairs at 4.08 Å and in half at 5.66 Å. The spins form alternating (110) layers, 2.9 Å apart.", "This is the lowest state found from five collinear starts. The list's distances and energies, per Co, are from rougher runs with fewer k-points, on the structure relaxed from parallel spins. With the two compared states relaxed and with the full k-points, this state lies 28 meV per Co below parallel spins. The list leaves out the state without moments, which lies at +149."]}}